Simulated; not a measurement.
{"formula": "VFeGaC", "space_group": "P-3m1", "property": "magnetic moments under pressure", "method": {"name": "r²SCAN, from cells of slightly less and more volume with the shape and atoms relaxed, at 0 K", "program": "dft", "known_error": "In our tests of r²SCAN on three strongly magnetic metals, the net moment's fall with pressure was within 12% of the measured one in two of them, but three times too small in YFe₂, and in 29 crystals whose d ln m/d ln V was 1 or more, another meta-GGA found no magnetic order in half, and typically differed by a factor of two in the rest."}, "notes": ["The remaining notes are on the crystal's structure and ground state.", "r²SCAN puts the magnetic metals Cr, Fe and Co too low in energy beside many of their compounds, so one that has been made can seem unstable, most of all where that element is among its competing phases.", "r²SCAN can give a metal moments that are too large, or that the real one lacks, and can choose the wrong order."], "caution": "The crystal's structure or ground state is in some doubt; see the notes after the results.", "values": {"log_moment_slope_with_log_volume": 1.26, "hydrostatic_bulk_modulus_GPa": 182}, "structure": {"cell": {"a": 2.889, "c": 12.434}, "sites": [["V", "2d", "1/3", "2/3", 0.0896], ["Fe", "2d", "1/3", "2/3", 0.4187], ["Ga", "2d", "1/3", "2/3", 0.742], ["C", "1a", 0, 0, 0], ["C", "1b", 0, 0, 0.5]], "relaxed_in": "r²SCAN", "starting_structure": "a calculated one from the Open Quantum Materials Database"}, "ground_state": {"method": "r²SCAN", "program": "dft", "energy_above_hull_meV_per_atom": 129, "magnetic_order": "antiferromagnetic"}, "repeats": [{"of": "a calculation under pressure", "report": ["It gave no result. It was stopped before it finished."], "run_times": {"this_calculation": ["The learned potential PET-OMat, finite-difference Hessian to precondition DFT's relaxation (32 atoms): 15 s on 4 vCPUs (Intel Xeon)."]}}], "notes_on_the_results": {"notes": ["With 2% less and more volume (steps of 0.02 in ln V), and the shape and atoms relaxed, in the same magnetic order, the pressure changes by +3.83 and −3.46 GPa, which is a bulk modulus of 182 GPa. Each 1% of volume changes a by 0.35% and c by 0.30%.", "The integral of the spin density's size, which is 0.60 μB per atom, changes by −2.43% when squeezed and by +2.60% when stretched, so d ln m/d ln V is 1.26.", "The remaining notes are on the crystal's structure and ground state.", "In its magnetic order, a distortion shifts atoms by up to 0.03 Å, which is averaged out in the structure that is given."]}, "run_times": {"this_property": ["r²SCAN relaxation in a fixed cell, 7 runs (32 atoms, 260 k-points, spin-polarised): from 86 s (2 steps) to 5.2 min (5 steps) on 16 vCPUs (Intel Xeon), summing to 22 min."]}}